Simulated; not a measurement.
{"formula": "KNd2NbO6", "space_group": "C2/m", "property": "refractive index and optical absorption", "method": {"name": "r²SCAN by independent particles, moved to HSE06's gap, without excitons, local fields, phonons or spin–orbit coupling", "program": "our DFT code"}, "notes": ["The 4f electrons of Nd are held in the core, so every transition from or to them is missing, and the real crystal can absorb light below these onsets.", "The onsets share the error of HSE06's gap. In our tests on 35 oxides of early transition metals to which it gave over 4 eV, HSE06's gap was always wider than the measured one, mostly an edge of absorption, by 1.0 eV on average.", "Coordinates of k are in the reciprocal axes of the conventional cell.", "The remaining notes are on the crystal's structure and ground state.", "Nd is calculated as trivalent, with its 4f electrons held in the core, so their moment and levels are left out. Its PAW file is pslibrary's, regenerated with an added f projector that was set by agreement with VASP.", "The gap in r²SCAN is usually too narrow, but the 4f levels that are left out, above all Pr's and Tb's, can really lie inside a wide gap, and make the real one narrower still."], "values": {"refractive_index_at_long_wavelengths": 1.96, "electronic_permittivity": 3.85, "refractive_index_at_589_nm": 2.0, "refractive_index_at_589_nm_by_polarisation": {"nearly perpendicular to the ab plane": 1.99, "at 8° from a": 2.0, "along b": 2.01}, "birefringence_at_long_wavelengths": 0.019, "birefringence_at_589_nm": 0.022, "abbe_number": 38, "onset_of_direct_absorption_at_1_per_μm_eV": 5.5, "onset_above_band_gap_eV": 0.36, "onset_of_direct_absorption_at_10_per_μm_eV": 5.69, "direct_absorption_at_589_nm_per_μm": 0, "efficiency_of_an_ideal_solar_cell_0.5_μm_thick_by_direct_absorption_percent": 0.0}, "structure": {"cell": {"a": 12.594, "b": 5.717, "c": 8.751, "beta": 105.9}, "sites": [["K", "4i", 0.1151, 0, 0.4794], ["Nd", "4i", 0.1296, 0, 0.9293], ["Nd", "4i", 0.4111, 0, 0.7958], ["Nb", "4i", 0.3415, 0, 0.298], ["O", "4g", 0, 0.2507, 0], ["O", "4i", 0.325, 0, 0.5], ["O", "8j", 0.0483, 0.2676, 0.7071], ["O", "8j", 0.2359, 0.2331, 0.168]], "relaxed_in": "r²SCAN", "starting_structure": "a calculated one from the Materials Project"}, "ground_state": {"method": "r²SCAN", "program": "our DFT code", "energy_above_hull_meV_per_atom": 0, "magnetic_order_without_4f_moments": "none"}, "notes_on_the_results": {"notes": ["Every transition is moved up by 1.04 eV, which makes the least direct gap 5.26 eV, as in HSE06. The band gap in HSE06 is 5.14 eV, and without phonons nothing is absorbed between the two.", "The transition across r²SCAN's least direct gap, at a point near k = (0.8, 0, −0.62), is weak: its Kane energy 2|p|²/m is 0.04 eV, as a mean over polarisations. The first transition at that point whose mean Kane energy is 1 eV or more lies 1.18 eV higher.", "Some polarisation reaches 1 per μm at 5.39 eV, and at 5.62 eV all of them do, a spread of 0.23 eV. The first polarisation lies along b and the last at 18° from c, 90° apart.", "Up to 12 eV, the mean ε₂, smoothed, has peaks of 2.4 at 6.0 eV, 4.8 at 7.5 eV and 6.0 at 9.2 eV."], "on_the_method": {"known_error": "We have no test with 4f electrons held in the core, and in our tests on 54 other crystals with direct gaps over 1.2 eV, it missed the refractive index measured below the gap by 3% on average."}}, "run_times": {"this_property": ["Our DFT code, HSE06 single point with band energies (20 atoms, 30 k-points, bands at 5 k-points): 3.0 min on 16 vCPUs (AMD EPYC).", "Our DFT code, r²SCAN single point with independent-particle optics, 2 runs (20 atoms, 72 k-points): 32 s (1 k-point for the optics, 66 empty bands) and 7.5 min (94 empty bands) on 4 vCPUs (AMD EPYC).", "Together these used 81 vCPU-minutes."]}}